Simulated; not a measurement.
{"formula": "La6YMg", "space_group": "P4/mmm", "property": "plasma frequency and Fermi velocity", "method": {"name": "r²SCAN", "program": "The DFT code and BoltzTraP2 26.3.1", "known_error": "In our tests on 28 metals, its plasma frequencies missed the measured ones by 13% in the median and were mostly too high, most of all in the magnets Fe and FeSn, at 1.7 and 2.6 times the measured."}, "notes": ["BoltzTraP2 interpolated the bands from 4934 irreducible k-points. The sums over the Fermi surface are at 300 K, without spin–orbit coupling. The plasma frequency is Drude's, unscreened. All electrons are taken to have one mean free path λ, which isn't calculated. Correlations that make electrons heavier are left out.", "These are the figures of the magnetic order that is given, and can change much with that order."], "caution": "The crystal's structure or ground state is in some doubt; see the notes after the results.", "structure": {"cell": {"a": 5.229, "c": 10.527}, "sites": [["La", "1a", 0, 0, 0], ["La", "1b", 0, 0, 0.5], ["La", "4i", 0, 0.5, 0.2531], ["Y", "1c", 0.5, 0.5, 0], ["Mg", "1d", 0.5, 0.5, 0.5]], "relaxed_in": "r²SCAN", "starting_structure": "a calculated one from the Alexandria database"}, "values": {"plasma_frequency_eV": 2.2, "rms_fermi_velocity_1e5_m_per_s": 2.4, "resistivity_times_mean_free_path_1e-16_ohm_m2": 27.2, "lowest_plasma_frequency_eV": 2.19, "highest_plasma_frequency_eV": 2.22, "resistivity_times_mean_free_path_along_best_axis_1e-16_ohm_m2": 26.6, "resistivity_times_mean_free_path_along_worst_axis_1e-16_ohm_m2": 28.3}, "ground_state": {"method": "r²SCAN", "program": "dft", "energy_above_hull_meV_per_atom": 26, "magnetic_order": "antiferromagnetic"}, "notes_on_the_results": {"notes": ["The plasma frequency is 2.19 eV in the ab plane and 2.22 along c, with a root mean square of 2.20. On their own k-mesh, these sums have 1.16 states per eV and atom at the Fermi level.", "The resistivity times λ is 26.6 × 10⁻¹⁶ Ω m² in the ab plane and 28.3 along c, with a harmonic mean of 27.2.", "The remaining notes are on the crystal's structure and ground state.", "Only some starts reach its moments, and DFT often gives such a metal moments that the real one lacks, so this one's may not be real."]}, "run_times": {"this_property": ["r²SCAN single point with band energies, 22 runs (16 atoms, 147 k-points, spin-polarised): from 58 s (bands at 20 k-points) to 4.1 min (bands at 617 k-points) on 16 vCPUs (AMD EPYC), summing to 66 min.", "BoltzTraP2, band interpolation and Boltzmann transport, 6 runs (16 atoms): from 4 s (34 bands, 100 irreducible k-points) to 30 s (32 bands, 1,724 irreducible k-points) on 4 vCPUs, summing to 58 s.", "BoltzTraP2, band interpolation and Boltzmann transport (16 atoms, 32 bands, 4,934 irreducible k-points): 2.5 min on 32 vCPUs (AMD EPYC).", "Together these used 19 vCPU-hours."]}}